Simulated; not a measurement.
{"formula": "Mg3ZnGa", "space_group": "C2/m", "property": "vacancy", "of": {"defect": "Ga vacancy", "charge": 0}, "method": {"name": "r²SCAN supercell, relaxed in a fixed cell", "program": "dft", "known_error": "In 25 pure metals the vacancy's energy was 0.3 eV from the measured one on average and up to 1.1 eV off; no alloy or metallic compound was checked, and of magnetic compounds only two oxides, whose O vacancies were 0.3 and 0.9 eV too high."}, "notes": ["It is in a supercell of 50 atoms that repeats every 9.6 Å.", "Its cell was run without spin, so no moment was looked for.", "In the compound the chemical potential of Ga is at most its element's, and wherever it is lower, the vacancy costs less by as much."], "structure": {"cell": {"a": 9.673, "b": 4.408, "c": 9.637, "beta": 107.74}, "sites": [["Mg", "4i", 0.0926, 0, 0.401], ["Mg", "4i", 0.2546, 0, 0.7395], ["Mg", "4i", 0.3996, 0, 0.0992], ["Zn", "4i", 0.3889, 0, 0.3953], ["Ga", "4i", 0.1115, 0, 0.1136]], "relaxed_in": "r²SCAN", "starting_structure": "a calculated one from the Alexandria database"}, "values": {"formation_energy_with_its_atom_put_in_its_element_eV": 0.63, "the_same_with_no_atom_moved_eV": 0.82, "element_as": "α-Ga (space group Cmce)", "change_of_net_moment_muB": null}, "ground_state": {"method": "r²SCAN", "program": "dft", "energy_above_hull_meV_per_atom": 58, "magnetic_order": "none"}, "notes_on_the_results": {"notes": ["Relaxing moves the nearest atoms: 1 Ga by 0.53 Å inwards; 8 Mg by between 0.14 Å inwards and 0.16 Å outwards.", "A learned potential (PET-OMat) gave DFT its first guess, and found no other low minimum by pushing the atoms around this vacancy. From the undistorted crystal, DFT reached the same energy."]}, "run_times": {"this_property": ["The learned potential PET-OMat, relaxations of a supercell with a vacancy (49 atoms, 1 defect position): 55 s on 16 vCPUs (AMD EPYC).", "r²SCAN relaxation in a fixed cell, 3 runs (20 k-points): from 49 s (49 atoms, 4 steps) to 1.9 min (50 atoms, 5 steps) on 16 vCPUs (Intel Xeon), summing to 3.8 min.", "r²SCAN single point, 3 runs: from 23 s (10 atoms, 800 k-points) to 66 s (49 atoms, 160 k-points) on 16 vCPUs, summing to 2.2 min.", "r²SCAN single point (10 atoms, 100 k-points): 9 s on 4 vCPUs (Intel Xeon).", "Together these used 1.9 vCPU-hours.", "Its runs, timed or not, include those on the perfect crystal, but not any shared ones behind its element's energy."]}}